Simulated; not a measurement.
{"formula": "Sr2MnTaO6", "space_group": "C2/m", "property": "refractive index and optical absorption", "method": {"name": "r²SCAN+U by independent particles, moved to HSE06's gap, without excitons, local fields, phonons or spin–orbit coupling", "program": "dft", "known_error": "We have no test on magnets, and in our tests on 54 other crystals with direct gaps over 1.2 eV, it missed the refractive index measured below the gap by 3% on average."}, "notes": ["The onsets share the error of HSE06's gap. In our tests on 44 magnetic insulators of 3d metals, HSE06 missed the measured gap, mostly an edge of absorption, by 0.7 eV on average, and was usually too wide.", "The remaining notes are on the crystal's structure and ground state.", "In our tests on oxides, the gap in r²SCAN with a U missed measured ones by 0.5 eV on average, and was about as often too wide as too narrow.", "r²SCAN+U can choose the wrong magnetic order, or give one to a crystal that really has none."], "caution": "Some of these results are doubtful; see the notes after them.", "structure": {"cell": {"a": 9.771, "b": 5.587, "c": 9.737, "beta": 109.57}, "sites": [["Sr", "4i", 0.1171, 0, 0.3703], ["Sr", "4i", 0.3656, 0, 0.1171], ["Mn", "2a", 0, 0, 0], ["Mn", "2d", 0, 0.5, 0.5], ["Ta", "4i", 0.2579, 0, 0.7452], ["O", "4i", 0.124, 0, 0.8518], ["O", "4i", 0.4175, 0, 0.6521], ["O", "8j", 0.1255, 0.2456, 0.1173], ["O", "8j", 0.1509, 0.2442, 0.6101]], "relaxed_in": "r²SCAN+U (U = 1.7 eV on Mn)", "starting_structure": "a calculated one from the Materials Project"}, "values": {"refractive_index_at_long_wavelengths": 2.13, "electronic_permittivity": 4.55, "refractive_index_at_589_nm": 2.25, "refractive_index_at_589_nm_by_polarisation": {"along b": 2.22, "at 41° from a": 2.22, "at 21° from c": 2.31}, "birefringence_at_long_wavelengths": 0.04, "birefringence_at_589_nm": 0.09, "abbe_number": null, "onset_of_direct_absorption_at_1_per_μm_eV": 2.6, "onset_above_band_gap_eV": 0.02, "onset_of_direct_absorption_at_10_per_μm_eV": 3.16, "direct_absorption_at_589_nm_per_μm": 0, "efficiency_of_an_ideal_solar_cell_0.5_μm_thick_by_direct_absorption_percent": 10.2}, "ground_state": {"method": "r²SCAN+U", "program": "dft", "energy_above_hull_meV_per_atom": 0, "magnetic_order": "antiferromagnetic"}, "notes_on_the_results": {"notes": ["Every transition is moved up by 1.50 eV, which makes the least direct gap 2.58 eV, as in HSE06. That is also its band gap.", "The transition across r²SCAN+U's least direct gap is weak: its Kane energy 2|p|²/m is 0.18 eV, as a mean over polarisations. No transition at that point up to 3.0 eV higher has a mean Kane energy of 1 eV.", "Some polarisation reaches 1 per μm at 2.58 eV, and at 2.77 eV all of them do, a spread of 0.19 eV. The first polarisation lies at 30° from c and the last at 53° from b, 89° apart.", "Up to 10 eV, the mean ε₂, smoothed, has peaks of 4.6 at 3.3 eV, 1.5 at 5.0 eV and 6.2 at 7.7 eV.", "The mean index rises by 0.1740 from 656 to 486 nm, for an Abbe number of 7.2, which doesn't count, since the crystal absorbs at or near those wavelengths.", "Sunlight (AM1.5G) offers 5.3 mA/cm² above the band gap of 2.58 eV, of which a film 500 nm thick on a mirror, with no reflection at its front, absorbs 4.9. With only the radiative loss of a perfect absorber with that gap, a film's efficiency would be 10.2%. That is as uncertain as the absorption near the edge.", "The shift exceeds the gap that it corrects, so the strength of the absorption near the edge is uncertain. Where that absorption is strong, the index is uncertain too, even at long wavelengths. In a magnet one shift for all transitions is crude, and those within an ion's own shell, which colour many such crystals, are missing."]}, "run_times": {"this_property": ["HSE06 single point with band energies (40 atoms, 18 k-points, bands at 8 k-points, spin-polarised): 1.9 min on 32 vCPUs (AMD EPYC).", "r²SCAN+U single point with independent-particle optics, 2 runs (40 atoms, 96 k-points, spin-polarised): 3.8 min (1 k-point for the optics, 130 empty bands) and 90 min (191 empty bands) on 16 vCPUs (AMD EPYC).", "Together these used 26 vCPU-hours."]}}